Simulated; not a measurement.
{"formula": "YScAl2", "space_group": "P4/mmm", "property": "electric field gradients and quadrupole couplings", "method": {"name": "r²SCAN", "program": "dft", "known_error": "In our tests on 74 crystals, 83 quadrupole couplings of various elements lay typically 10% from the measured ones, and within 25% four times in five, though small ones can be far off."}, "notes": ["The gradients are for atoms at rest. Vzz is the tensor's principal value of largest size. A coupling is the size of eQVzz/h, for the isotope's tabulated quadrupole moment Q (Stone, IAEA, INDC(NDS)-0833, 2021)."], "caution": "Some of these results are doubtful; see the notes after them.", "structure": {"cell": {"a": 4.908, "c": 3.544}, "sites": [["Y", "1a", 0, 0, 0], ["Sc", "1c", 0.5, 0.5, 0], ["Al", "2e", 0, 0.5, 0.5]], "relaxed_in": "r²SCAN", "starting_structure": "a calculated one from the Alexandria database"}, "values": {"sites": {"Y": {"Vzz_1e21_V_per_m2": -0.74, "asymmetry": 0.0}, "Sc": {"Vzz_1e21_V_per_m2": 0.57, "asymmetry": 0.0, "isotope": "45Sc", "quadrupole_coupling_size_MHz": 3.02, "highest_NQR_line_MHz": 0.646}, "Al": {"Vzz_1e21_V_per_m2": 0.36, "asymmetry": 0.69, "Vzz_axis": "at right angles to c", "isotope": "27Al", "quadrupole_coupling_size_MHz": 1.28, "highest_NQR_line_MHz": 0.356}}}, "ground_state": {"method": "r²SCAN", "program": "dft", "energy_above_hull_meV_per_atom": 69, "magnetic_order": "none"}, "notes_on_the_results": {"notes": ["By Löwdin's projections, Al's p orbital along the axis of Vzz holds 0.80 electrons, and the two across it 0.79 each on average. These counts move charge from anions to cations, so they compare only between sites with like neighbours, and to about 0.03 electron. In our tests an imbalance of under 0.2 electron followed the gradient poorly.", "At Y and Sc, a coarser mesh of k-points may change the gradient by up to a quarter, or by 0.04 × 10²¹ V/m² where it is small.", "The remaining notes are on the crystal's structure and ground state.", "Another structure of this formula, one from Alexandria in space group P4/mmm too but with its atoms arranged differently, lies 34 meV per atom below the crystal."]}, "run_times": {"this_property": ["r²SCAN single point with electric field gradients (4 atoms, 11,264 k-points): 11 s on 16 vCPUs (Intel Xeon).", "r²SCAN single point with electric field gradients (4 atoms, 4,608 k-points): 20 s on 4 vCPUs (Intel Xeon).", "r²SCAN single point (4 atoms, 2,400 k-points): 20 s on 4 vCPUs (Intel Xeon).", "Together these used 5.6 vCPU-minutes."]}}